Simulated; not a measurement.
{"formula": "Na2Nb2MoS6", "space_group": "R32", "property": "electric field gradients and quadrupole couplings", "method": {"name": "r²SCAN", "program": "dft", "known_error": "In our tests on 74 crystals, 83 quadrupole couplings of various elements lay typically 10% from the measured ones, and within 25% four times in five, though small ones can be far off."}, "notes": ["The gradients are for atoms at rest. Vzz is the tensor's principal value of largest size. A coupling is the size of eQVzz/h, for the isotope's tabulated quadrupole moment Q (Stone, IAEA, INDC(NDS)-0833, 2021).", "The remaining notes are on the crystal's structure and ground state.", "The gap in r²SCAN is typically 20 to 30% too narrow, by our tests."], "values": {"sites": {"Na": {"Vzz_1e21_V_per_m2": -0.91, "asymmetry": 0.0, "Vzz_axis": "along c", "isotope": "23Na", "quadrupole_coupling_size_MHz": 2.29, "highest_NQR_line_MHz": 1.14}, "Nb": {"Vzz_1e21_V_per_m2": -5.04, "asymmetry": 0.0, "isotope": "93Nb", "quadrupole_coupling_size_MHz": 39.0, "highest_NQR_line_MHz": 6.5}, "Mo": {"Vzz_1e21_V_per_m2": -4.11, "asymmetry": 0.0, "isotope": "95Mo", "quadrupole_coupling_size_MHz": 2.19, "highest_NQR_line_MHz": 0.657}, "S": {"Vzz_1e21_V_per_m2": 3.62, "asymmetry": 0.79, "isotope": "33S", "quadrupole_coupling_size_MHz": 6.08, "highest_NQR_line_MHz": 3.34}}}, "structure": {"cell": {"a": 5.768, "c": 21.854}, "sites": [["Na", "6c", 0, 0, 0.1675], ["Nb", "6c", 0, 0, 0.3335], ["Mo", "3a", 0, 0, 0], ["S", "18f", 0.0012, 0.3291, 0.0709]], "relaxed_in": "r²SCAN", "starting_structure": "a calculated one, made by putting other elements into a structure from the Materials Project or the Crystallography Open Database and relaxing it with the learned potential PET-OMat"}, "ground_state": {"method": "r²SCAN", "program": "dft", "energy_above_hull_meV_per_atom": 0, "magnetic_order": "none"}, "run_times": {"this_property": ["r²SCAN single point with electric field gradients (11 atoms, 196 k-points): 17 s on 4 vCPUs (Intel Xeon)."]}}